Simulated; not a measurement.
{"formula": "Zr2TaPd9", "space_group": "P4/mmm", "property": "plasma frequency and Fermi velocity", "method": {"name": "r²SCAN", "program": "The DFT code and BoltzTraP2 26.3.1", "known_error": "In our tests on 28 metals, its plasma frequencies missed the measured ones by 13% in the median and were mostly too high, most of all in the magnets Fe and FeSn, at 1.7 and 2.6 times the measured."}, "notes": ["BoltzTraP2 interpolated the bands from 270 irreducible k-points. The sums over the Fermi surface are at 300 K, without spin–orbit coupling. The plasma frequency is Drude's, unscreened. All electrons are taken to have one mean free path λ, which isn't calculated. Correlations that make electrons heavier are left out.", "These are the figures of the magnetic order that is given, and can change much with that order."], "caution": "The crystal's structure or ground state is in some doubt; see the notes after the results.", "structure": {"cell": {"a": 3.979, "c": 11.939}, "sites": [["Zr", "2g", 0, 0, 0.3327], ["Ta", "1a", 0, 0, 0], ["Pd", "1c", 0.5, 0.5, 0], ["Pd", "2e", 0, 0.5, 0.5], ["Pd", "2h", 0.5, 0.5, 0.3304], ["Pd", "4i", 0, 0.5, 0.1619]], "relaxed_in": "r²SCAN", "starting_structure": "a calculated one from the Alexandria database"}, "values": {"plasma_frequency_eV": 2.49, "rms_fermi_velocity_1e5_m_per_s": 2.47, "resistivity_times_mean_free_path_1e-16_ohm_m2": 21.7, "lowest_plasma_frequency_eV": 2.12, "highest_plasma_frequency_eV": 2.65, "resistivity_times_mean_free_path_along_best_axis_1e-16_ohm_m2": 19.4, "resistivity_times_mean_free_path_along_worst_axis_1e-16_ohm_m2": 28.5, "spin_polarisation_of_current_percent": 15}, "ground_state": {"method": "r²SCAN", "program": "dft", "energy_above_hull_meV_per_atom": 86, "magnetic_order": "ferromagnetic", "kind_of_order_is_decided_in_this_method": false}, "notes_on_the_results": {"notes": ["The plasma frequency is 2.65 eV in the ab plane and 2.12 along c, with a root mean square of 2.49.", "The resistivity times λ is 19.4 × 10⁻¹⁶ Ω m² in the ab plane and 28.5 along c, with a harmonic mean of 21.7.", "The mean plasma frequency is 1.88 eV for the majority spin and 1.62 eV for the minority spin, which add in squares. In these sums the two spins have 0.39 and 0.22 states per eV and atom, with root-mean-square velocities of 2.34 and 2.68 × 10⁵ m/s. With one relaxation time, the current's spin polarisation is 15%, in favour of the majority spin.", "The remaining notes are on the crystal's structure and ground state.", "The magnetic order is undecided, since the lowest states are too close to rank with confidence. DFT often gives a metal weak moments that the real one lacks, so this one's may not be real.", "The moments vanish in a run with spin–orbit coupling, so the magnetic order that is given may exist only without it."]}, "run_times": {"this_property": ["r²SCAN single point with band energies, 5 runs (12 atoms, 648 k-points, spin-polarised): from 31 s (bands at 50 k-points) to 82 s (bands at 320 k-points) on 16 vCPUs (Intel Xeon), summing to 4.4 min.", "BoltzTraP2, band interpolation and Boltzmann transport, 3 runs (12 atoms, 19 bands): from 9 s (50 irreducible k-points) to 11 s (270 irreducible k-points) on 4 vCPUs (AMD EPYC), summing to 30 s.", "Together these used 73 vCPU-minutes."]}}